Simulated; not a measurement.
{"formula": "Mg2FeCo3", "space_group": "R-3m", "property": "optical response and colour of a metal", "method": {"name": "r²SCAN", "program": "dft", "known_error": "In our tests on 21 metals, its reflectance near 633 nm missed the measured one by 4 percentage points in the median, but by 19 to 28 in copper, TiN and AuAl₂, and in an earlier test by 38 in VN."}, "notes": ["The spectrum is that of independent particles, without local fields or spin–orbit coupling. The free electrons' damping isn't calculated, but taken as 0.1 eV. The transitions between bands are smeared by 0.1 eV, and their lifetimes, which would smooth peaks and dips, are left out.", "A reflectance is a flat surface's at normal incidence, and the colour is that of its mirror reflection in daylight. They and ε are means over polarisations. The film is free-standing and has that mean ε, and the sunlight is AM1.5G. The sphere is far smaller than the wavelength, and a value for a range is a mean over photon energy.", "These are the figures of the magnetic order that is given, and can change much with that order. The plasma energy and colour can be far off if the moments are false.", "The lowest plasmon is taken as the first energy at which ε₁ rises through zero with an ε₂ under 2, or under 5 if that zero is sharp. The strongest peak of energy loss can lie far higher. Over 8 eV ε₁ often grazes zero, so the plasmon can be many eV wide, and another zero could have counted. Its energy hasn't been tested against measurement.", "The remaining notes are on the crystal's structure and ground state.", "r²SCAN puts the magnetic metals Cr, Fe and Co too low in energy beside many of their compounds, so one that has been made can seem unstable, most of all where that element is among its competing phases.", "r²SCAN can give a metal moments that are too large, or that the real one lacks, and can choose the wrong order."], "structure": {"cell": {"a": 4.862, "c": 11.921}, "sites": [["Mg", "6c", 0, 0, 0.3767], ["Fe", "3a", 0, 0, 0], ["Co", "9d", 0.5, 0, 0.5]], "relaxed_in": "r²SCAN", "starting_structure": "a calculated one from the Alexandria database"}, "values": {"unscreened_plasma_energy_of_free_electrons_eV": 6.13, "polarisation_of_plasmon_and_onset": "none, as they are those of the mean ε", "lowest_plasmon_eV": 13.06, "interband_onset_eV": null, "reflectance_percent": {"450 nm": 60, "550 nm": 66, "633 nm": 67, "650 nm": 67}, "permittivity_at_633_nm": {"ε1": -12, "ε2": 19}, "interband_ε2": {"0.5 eV": 85, "0.75 eV": 49, "1 eV": 30, "1.25 eV": 26, "1.5 eV": 19, "2 eV": 18, "3 eV": 8.9, "5 eV": 4.9}, "plasmonic_quality_−ε1/ε2_at_633_nm": 0.63, "colour_CIELAB": {"L*": 85, "a*": -1, "b*": 5, "C*": 5}, "sunlight_absorbed_by_an_opaque_piece_percent": 29, "daylight_through_a_10_nm_film_percent": 26, "width_of_hyperbolic_range_eV": 0.0, "absorption_of_a_small_sphere_in_water_um2_per_um3": {"400 to 700 nm": 20, "700 to 1350 nm": 4.3}, "mean_interband_ε2_from_800_to_2500_nm": 39}, "ground_state": {"method": "r²SCAN", "program": "dft", "energy_above_hull_meV_per_atom": 99, "magnetic_order": "ferromagnetic"}, "notes_on_the_results": {"notes": ["The free electrons' plasma energy is 6.13 eV (6.1 across c and 6.2 along c). The mean ε₁ first rises through zero at 5.23 eV, but with an ε₂ of 5.6 that is too damped to count as a plasmon. The lowest zero that is sharp, or has little loss, is the plasmon at 13.06 eV.", "Up to 8 eV, the mean ε₂ of the transitions between bands has a local peak of 7.2 at 5.4 eV. It is already over 1 at 0.3 eV, the lowest energy that is looked at, so no onset is given. A clear window, in which it stays under 1 just above the plasmon, is looked for only where the plasmon lies under 5 eV.", "Between 0.5 and 5 eV, a small sphere of it in water absorbs with its most prominent peak at 4.80 eV, where its cross-section for each volume is 91 μm² per μm³ and ε is −3.1 + 5.4i for the polarisation that absorbs most. The sphere's plasmon needs ε₁ near −3.5 and a small ε₂.", "From 5.09 eV to 5.36 eV, ε₁ is negative for one polarisation and positive for another. But to count as hyperbolic it has to be larger in size than ε₂ in both, and no such range is 0.05 eV wide. Within that stretch it comes nearest at 5.24 eV, where ε is 0.84 + 6.0i across c and −1.6 + 5.0i along c."]}, "run_times": {"this_property": ["r²SCAN single point with independent-particle optics (6 atoms, 10×10×10 k-mesh, 94 bands, k·p interpolation between the k-points, spin-polarised): 2.3 min on 4 vCPUs (AMD EPYC)."]}}